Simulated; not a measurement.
{"formula": "Gd4GeO8", "space_group": "Pnma", "property": "band gap and magnetic moments under pressure", "method": {"name": "r²SCAN, from cells of slightly less and more volume with the shape and atoms relaxed, at 0 K", "program": "dft", "known_error": "In our tests of r²SCAN on nine mostly stiff crystals without moments, the gap's dE/d ln V was on average 1.0 eV from the measured one and its dE/dP 7 meV per GPa, though a soft crystal's error per GPa can be many times that, and those tests say nothing of a magnet's slopes."}, "notes": ["The remaining notes are on the crystal's structure and ground state.", "The gap in r²SCAN is typically 20 to 30% too narrow, by our tests.", "r²SCAN can choose the wrong magnetic order, or give one to a crystal that really has none."], "caution": "The crystal's structure or ground state is in some doubt; see the notes after the results.", "values": {"gap_slope_with_pressure_meV_per_GPa": null, "gap_slope_with_log_volume_eV": null, "least_direct_gap_slope_with_log_volume_eV": null, "log_moment_slope_with_log_volume": null, "hydrostatic_bulk_modulus_GPa": null}, "structure": {"cell": {"a": 18.364, "b": 7.23, "c": 5.525}, "sites": [["Gd", "4c", 0.0191, 0.25, 0.0235], ["Gd", "4c", 0.216, 0.25, 0.0287], ["Gd", "8d", 0.0986, 0.0059, 0.5285], ["Ge", "4c", 0.3191, 0.25, 0.4909], ["O", "4c", 0.1206, 0.25, 0.274], ["O", "4c", 0.122, 0.25, 0.774], ["O", "4c", 0.3358, 0.25, 0.807], ["O", "4c", 0.3993, 0.25, 0.3126], ["O", "8d", 0.0086, 0.5241, 0.259], ["O", "8d", 0.2277, 0.5578, 0.8722]], "relaxed_in": "r²SCAN", "starting_structure": "a guess, made by putting other elements into another crystal's structure, and relaxing or resizing it with learned potentials"}, "ground_state": {"method": "r²SCAN", "program": "dft", "energy_above_hull_meV_per_atom": 0, "band_gap_eV": 3.84, "magnetic_order": "antiferromagnetic", "kind_of_order_is_decided_in_this_method": false}, "notes_on_the_results": {"notes": ["Under pressure the structure rearranges, with atoms moving by up to 0.12 Å, so the numbers that follow may be far off, and don't count as results. With 2% less and more volume (steps of 0.02 in ln V), and the shape and atoms relaxed, in the same magnetic order, the pressure changes by +2.11 and −2.32 GPa, which is a bulk modulus of 111 GPa. Each 1% of volume changes a by 0.78%, b by 0.17% and c by 0.05%. The r²SCAN gap changes by +83 meV when squeezed and by −74 meV when stretched. Those make no single slope. The squeezed side alone gives a dE/d ln V of −4.14 eV and the stretched side −3.69, and neither counts as a result. The least direct gap changes by +89 meV when squeezed and by −79 meV when stretched. Those make no single slope. The squeezed side alone gives a dE/d ln V of −4.46 eV and the stretched side −3.94, and neither counts as a result. The integral of the spin density's size, which is 2.17 μB per atom, changes by −0.03% when squeezed and by +0.03% when stretched, so d ln m/d ln V is 0.02.", "The remaining notes are on the crystal's structure and ground state.", "The magnetic order is undecided, since the lowest states are too close to rank with confidence."]}, "run_times": {"this_property": ["r²SCAN relaxation in a fixed cell, 9 runs (52 atoms, 48 k-points, spin-polarised): from 3.0 min (4 steps) to 15 min (5 steps) on 16 vCPUs, summing to 64 min.", "r²SCAN single point with band energies, 3 runs (52 atoms, 48 k-points, bands at 40 k-points, spin-polarised): 1.8 to 4.9 min each on 16 vCPUs, summing to 11 min.", "Together these used 20 vCPU-hours."]}}